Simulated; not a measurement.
{"material": "ZrO2 with Sc on 12.5% of the cation sites and compensating vacancies on 3.12% of the O sites, as a (001) film at 0% biaxial strain", "series": ["ZrO2 with 2n Sc on cation sites and n anion vacancies, in a cell of 32 formula units, as a (001) film at 0% strain: the number n changes", "Fluorite oxides with 4 Sc on cation sites and 2 anion vacancies, in a cell of 32 formula units, as a (001) film at 0% strain: the host changes", "ZrO2 with 4 X on cation sites and 2 anion vacancies, in a cell of 32 formula units, as a (001) film at 0% strain: the element X changes", "ZrO2 with 4 Sc on cation sites and 2 anion vacancies, in a cell of 32 formula units, as a (001) film: the strain changes"], "method": "Plane-wave PAW DFT in our DFT code, with static nuclei, in a neutral periodic cell of 32 formula units, Zr28Sc4O62. Structures were searched with the learned potential PET-MAD, which also proposed the steps, and relaxed on r²SCAN+rVV10's forces at the k-point (¼, ¼, ¼). Values in r²SCAN, PBEsol and LDA are each relaxed again in that functional, on its own lattice, and HSE06's are single points on the r²SCAN+rVV10 structures. Energies, gaps and charges are taken on four k-points that include Γ, after a search for lower electronic states, which also tries spin in the main method, and in the others if the gap is narrow. A gap is between the last filled and the first empty level there, a defect's included. The smooth cutoff is centred at 570 eV, or 510 eV in HSE06. The film is a bulk cell with no surfaces, whose plane is held at this strain from the same composition's stress-free polar phase (positive is tensile). It can stretch and shear out of that plane. The polar phase's long axis is a, its polar and spacer layers alternate along b, and its polar axis is c. Space groups are those of the pure oxides. Each phase was tested for a plateau by relaxing its atoms further, towards 0.001 eV/Å, and then its cell if they moved, and any fall of over 0.5 meV per formula unit was kept. The cations are in one fixed quasi-random arrangement. Coordinations are Hoppe's effective ones, with their weighted bond lengths. PET-MAD tried each compensating vacancy or guest anion on each site in turn, separately in each stress-free phase. With several such vacancies that reaches only a few of their arrangements, so a phase's lowest one may lie several to tens of meV per formula unit under the one that is given. The search for the tetragonal phase leans against forms in which Hf and Zr lose their eighth bond, and of two searches for a sevenfold phase, one that keeps it whole is preferred to one that half collapses. Each rival phase is clamped to the same plane, in the lowest of the orientations that fit it best. The polar phase has the film's named orientation, and is listed again in its own lowest one, which is the fair match for its rivals. Lattices are in the first one's axes. The orientations that are tried follow the pure phase's shape and symmetry, so with dopants or vacancies an untried one can lie lower. The other methods keep the main one's orientations, which needn't be their lowest, as the functionals differ in how far they favour a denser one. A phase that wasn't found may last in an orientation that fits less well. Two cells' levels are lined up by the mean electrostatic potential at their O atoms. There is no vibrational, surface or interface energy.", "known_errors": ["The checks against measurements give mean differences, for r²SCAN+rVV10 unless another method is named. Our marks were set beforehand. A value's is in brackets, and changes between compositions or stresses have to be within 50% of their size, with 80% going the right way.", "The polar phase's lattice constants, against measured ones of HfO2 with Ce, Y or Zr and of ZrO2: 0.6% off on 16 values (mark 1%). This met our marks.", "The HSE06 gap, against a film of Hf0.5Zr0.5O2: 6% too high on 1 value (mark 10%). This met our marks.", "The tetragonal phase's energy over the monoclinic's at 0 K, against the heats of that change in hot HfO2 and ZrO2: 28% too high on 2 values (mark 30%); the change is 98% off. This missed our marks.", "Whether the dopants with which one lab found a high remanent polarisation (Y, La, Sr, Ba, Nd, Sm and Er) favour polar over monoclinic HfO2, at 6.25%, more than those with a low one (Al, Ga, In, Mg, Co and Ni): 42 of 42 pairs go the right way. This met our marks. The order within either group wasn't tested.", "Which way HfO2's phases move with more Y, Sr, Ba, Mg or Ce, against experiment: 5 of 6 go the right way. This met our marks. The wrong one is Mg's.", "Other dopants weren't checked, nor the effects of vacancies or strain.", "VASP's r²SCAN+rVV10 differs by 6% on 23 energies (of 36 meV per formula unit on average).", "In undoped crystals, on 33 energies (of 47 meV per formula unit on average), the differences from the RPA are 6% for r²SCAN+rVV10, 33% for r²SCAN, 13% for PBEsol, 35% for LDA and 50% for HSE06.", "A doped cell's stress-free phases are searched twice, the second time harder. So a lower form may remain.", "Another quasi-random arrangement of the dopants changed 84 energies between phases by 24% on average, and 28 meV per formula unit at most."], "energy_over_the_polar_phase_meV_per_formula_unit": {"monoclinic (P2₁/c)": {"r²SCAN+rVV10": -21.7, "r²SCAN": -35.6, "PBEsol": -37.0, "LDA": -21.1, "HSE06": -46.5, "methods_agree_on_the_sign": "yes"}, "antipolar orthorhombic (Pbca)": {"r²SCAN+rVV10": -3.0, "r²SCAN": 0.5, "PBEsol": -0.7, "LDA": -0.4, "HSE06": 3.4, "methods_agree_on_the_sign": "no"}, "tetragonal (P4₂/nmc)": {"r²SCAN": -2.0, "PBEsol": -5.4, "LDA": -21.5, "HSE06": -0.3, "methods_agree_on_the_sign": "too close to tell"}, "best-oriented polar": {"r²SCAN+rVV10": 0.0, "r²SCAN": 0.0, "PBEsol": 0.0, "LDA": 0.0, "HSE06": 0.0, "methods_agree_on_the_sign": "too close to tell"}}, "lowest_of_these": {"r²SCAN+rVV10": "monoclinic", "r²SCAN": "monoclinic", "PBEsol": "monoclinic", "LDA": "tetragonal or monoclinic (within 2 meV)", "HSE06": "monoclinic"}, "changes": {"from": "ZrO2 with Sc on 12.5% of the cation sites and compensating vacancies on 3.12% of the O sites, stress-free", "the monoclinic (P2₁/c) phase's energy over that of the polar phase in the film's named orientation, in meV per formula unit": {"methods_agree_on_the_sign": "yes", "note": "In the other case a cell that this rests on has partly collapsed towards another phase or variant."}, "the antipolar orthorhombic (Pbca) phase's energy over that of the polar phase in the film's named orientation, in meV per formula unit": {"r²SCAN": -0.3, "HSE06": 0.0, "methods_agree_on_the_sign": "too close to tell", "note": "In the other case a cell that this rests on has partly collapsed towards another phase or variant."}, "the tetragonal (P4₂/nmc) phase's energy over that of the polar phase in the film's named orientation, in meV per formula unit": {"methods_agree_on_the_sign": "yes", "note": "In the other case a cell that this rests on has partly collapsed towards another phase or variant."}, "the polar phase's gap, in eV": {"r²SCAN+rVV10": -0.01, "r²SCAN": -0.01, "PBEsol": -0.01, "LDA": -0.01, "HSE06": -0.01, "methods_agree_on_the_sign": "too close to tell", "note": "In the other case a cell that this rests on has partly collapsed towards another phase or variant."}, "the polar phase's last filled and first empty levels, in eV": {"HSE06": [0.0, -0.01]}}, "phases": {"polar orthorhombic (Pca2₁)": {"search": "PET-MAD relaxed 17 starts, of which 17 kept this phase, and r²SCAN+rVV10 refined 1.", "r²SCAN+rVV10": {"a_b_c_A": [5.232, 5.064, 5.103], "angles_deg": [89.7, 89.7, 90.0], "volume_per_cation_site_A3": 33.8, "by_element": {"Sc": {"coordination": 6.2, "bond_A": 2.136, "bader_charge_e": 2.12}, "Zr": {"bond_A": 2.139, "bader_charge_e": 2.68}, "O": {"coordination": 3.4, "bond_A": 2.14, "bader_charge_e": -1.35}}, "mean_anion_shifts_from_fluorite_A": {"tetragonal_along_a": 0.307, "polar_along_c": 0.215, "antipolar_along_c": 0.21}, "mean_stress_in_the_plane_GPa": 0.0, "rms_shift_from_the_pure_phase_A": 0.19}, "r²SCAN": {"a_b_c_A": [5.251, 5.074, 5.114], "angles_deg": [89.7, 89.8, 90.0]}, "PBEsol": {"a_b_c_A": [5.218, 5.053, 5.09], "angles_deg": [89.7, 89.7, 90.0]}, "LDA": {"a_b_c_A": [5.148, 5.025, 5.05], "angles_deg": [89.9, 89.7, 90.0]}, "gap_eV": {"r²SCAN+rVV10": 4.05, "r²SCAN": 4.08, "PBEsol": 3.6, "LDA": 3.67, "HSE06": 5.18}, "lowest_sites_found": [{"what": "anion vacancy", "bonded_sites": ["Sc", "Zr", "Zr"], "nearest_dopant_A": 2.0, "nearest_vacancy_A": 5.8}, {"what": "anion vacancy", "bonded_sites": ["Sc", "Zr", "Zr"], "nearest_dopant_A": 2.2, "nearest_vacancy_A": 5.8}]}, "monoclinic (P2₁/c)": {"search": "PET-MAD relaxed 20 starts, of which 20 kept this phase, and r²SCAN+rVV10 refined 4.", "r²SCAN+rVV10": {"a_b_c_A": [5.232, 5.064, 5.299], "angles_deg": [98.7, 90.0, 90.0], "volume_per_cation_site_A3": 34.7, "by_element": {"Sc": {"coordination": 6.1, "bond_A": 2.122, "bader_charge_e": 2.11}, "Zr": {"bond_A": 2.131, "bader_charge_e": 2.67}, "O": {"coordination": 3.4, "bond_A": 2.131, "bader_charge_e": -1.34}}, "mean_stress_in_the_plane_GPa": -1.8}, "r²SCAN": {"a_b_c_A": [5.251, 5.074, 5.321], "angles_deg": [98.8, 90.0, 90.0]}, "PBEsol": {"a_b_c_A": [5.218, 5.053, 5.3], "angles_deg": [99.0, 90.0, 90.0]}, "LDA": {"a_b_c_A": [5.148, 5.025, 5.262], "angles_deg": [99.0, 90.0, 90.0]}, "gap_eV": {"r²SCAN+rVV10": 3.92, "r²SCAN": 3.96, "PBEsol": 3.5, "LDA": 3.45, "HSE06": 5.04}, "last_filled_and_first_empty_levels'_shifts_from_the_polar_phase_eV": {"HSE06": [-0.08, -0.22]}, "lowest_sites_found": [{"what": "anion vacancy", "bonded_sites": ["Sc", "Zr", "Zr"], "nearest_dopant_A": 2.0, "nearest_vacancy_A": 4.0}, {"what": "anion vacancy", "bonded_sites": ["Sc", "Zr", "Zr"], "nearest_dopant_A": 2.1, "nearest_vacancy_A": 4.0}]}, "antipolar orthorhombic (Pbca)": {"search": "PET-MAD relaxed 19 starts, of which 19 kept this phase, and r²SCAN+rVV10 refined 2.", "r²SCAN+rVV10": {"a_b_c_A": [5.232, 5.064, 5.097], "angles_deg": [90.7, 89.1, 90.0], "volume_per_cation_site_A3": 33.75, "by_element": {"Sc": {"bond_A": 2.144, "bader_charge_e": 2.12}, "Zr": {"bond_A": 2.144, "bader_charge_e": 2.68}, "O": {"coordination": 3.4, "bond_A": 2.145, "bader_charge_e": -1.35}}, "mean_stress_in_the_plane_GPa": 1.6}, "r²SCAN": {"a_b_c_A": [5.251, 5.074, 5.109], "angles_deg": [90.6, 89.2, 90.0]}, "PBEsol": {"a_b_c_A": [5.218, 5.053, 5.085], "angles_deg": [90.7, 89.1, 90.0]}, "LDA": {"a_b_c_A": [5.148, 5.025, 5.051], "angles_deg": [90.8, 89.1, 90.0]}, "gap_eV": {"r²SCAN+rVV10": 4.11, "r²SCAN": 4.13, "PBEsol": 3.63, "LDA": 3.62, "HSE06": 5.23}, "last_filled_and_first_empty_levels'_shifts_from_the_polar_phase_eV": {"HSE06": [-0.1, -0.06]}, "lowest_sites_found": [{"what": "anion vacancy", "bonded_sites": ["Sc", "Zr", "Zr"], "nearest_dopant_A": 2.1, "nearest_vacancy_A": 4.7}, {"what": "anion vacancy", "bonded_sites": ["Sc", "Zr", "Zr"], "nearest_dopant_A": 2.0, "nearest_vacancy_A": 4.7}]}, "tetragonal (P4₂/nmc)": {"search": "PET-MAD relaxed 17 starts, of which 17 kept this phase, and r²SCAN+rVV10 refined 1.", "r²SCAN+rVV10": {"a_b_c_A": [5.232, 5.064, 5.073], "angles_deg": [90.1, 88.8, 90.0], "volume_per_cation_site_A3": 33.59, "by_element": {"Sc": {"coordination": 5.8, "bond_A": 2.132, "bader_charge_e": 2.12}, "Zr": {"bond_A": 2.152, "bader_charge_e": 2.69}, "O": {"coordination": 3.4, "bond_A": 2.15, "bader_charge_e": -1.35}}, "mean_stress_in_the_plane_GPa": 1.6, "rms_shift_from_the_pure_phase_A": 0.17, "share_of_Hf_and_Zr_with_eight_bonds_of_those_that_vacancies_allow": 0.9}, "r²SCAN": {"a_b_c_A": [5.251, 5.074, 5.093], "angles_deg": [90.2, 88.1, 90.0]}, "PBEsol": {"a_b_c_A": [5.218, 5.053, 5.066], "angles_deg": [90.2, 88.2, 90.0]}, "LDA": {"a_b_c_A": [5.148, 5.025, 5.011], "angles_deg": [90.1, 89.4, 90.0]}, "gap_eV": {"r²SCAN+rVV10": 4.51, "r²SCAN": 4.51, "PBEsol": 4.01, "LDA": 3.95, "HSE06": 5.66}, "last_filled_and_first_empty_levels'_shifts_from_the_polar_phase_eV": {"HSE06": [-0.15, 0.32]}, "lowest_sites_found": [{"what": "anion vacancy", "bonded_sites": ["Sc", "Zr", "Zr", "Zr"], "nearest_dopant_A": 2.1, "nearest_vacancy_A": 5.8}, {"what": "anion vacancy", "bonded_sites": ["Sc", "Sc", "Zr", "Zr"], "nearest_dopant_A": 2.1, "nearest_vacancy_A": 5.8}]}, "best-oriented polar": {"search": "PET-MAD relaxed 19 starts, of which 19 kept this phase, and r²SCAN+rVV10 refined 2.", "r²SCAN+rVV10": {"a_b_c_A": [5.232, 5.064, 5.103], "angles_deg": [89.7, 89.7, 90.0], "volume_per_cation_site_A3": 33.8, "by_element": {"Sc": {"coordination": 6.2, "bond_A": 2.136, "bader_charge_e": 2.12}, "Zr": {"bond_A": 2.139, "bader_charge_e": 2.68}, "O": {"coordination": 3.4, "bond_A": 2.14, "bader_charge_e": -1.35}}, "mean_stress_in_the_plane_GPa": 0.0}, "r²SCAN": {"a_b_c_A": [5.251, 5.074, 5.114], "angles_deg": [89.7, 89.8, 90.0]}, "PBEsol": {"a_b_c_A": [5.218, 5.053, 5.09], "angles_deg": [89.7, 89.7, 90.0]}, "LDA": {"a_b_c_A": [5.148, 5.025, 5.05], "angles_deg": [89.9, 89.7, 90.0]}, "gap_eV": {"r²SCAN+rVV10": 4.05, "r²SCAN": 4.08, "PBEsol": 3.6, "LDA": 3.67, "HSE06": 5.18}, "last_filled_and_first_empty_levels'_shifts_from_the_polar_phase_eV": {"HSE06": [0.0, 0.0]}}, "non-polar orthorhombic (Pbcn)": {"not_found": "It wasn't found without stress, so it wasn't tried as a film."}}, "r²SCAN+rVV10_structure_of_the_polar_phase": {"cell_A": [[10.463, 0.0, 0.0], [0.0, 10.128, 0.0], [0.045, 0.049, 10.205]], "fractional_positions": {"Sc": "0.0189 0.0046 0.9993; 0.2268 0.5200 0.2687; 0.5126 0.5109 0.4966; 0.4884 0.7296 0.7301", "Zr": "0.0162 0.0091 0.4939; 0.9881 0.2415 0.2444; 0.9839 0.2375 0.7457; 0.0144 0.5008 0.0023; 0.0116 0.5047 0.5035; 0.9836 0.7412 0.2466; 0.9844 0.7445 0.7509; 0.2433 0.0114 0.2471; 0.2351 0.0048 0.7422; 0.2572 0.2350 0.9843; 0.2656 0.2450 0.4994; 0.2369 0.5113 0.7489; 0.2438 0.7397 0.0087; 0.2634 0.7429 0.5012; 0.5163 0.0251 0.0263; 0.5136 0.9997 0.5066; 0.5100 0.2522 0.2748; 0.4885 0.2448 0.7507; 0.5105 0.5161 0.9922; 0.4857 0.7389 0.2478; 0.7452 0.0023 0.2545; 0.7299 0.0034 0.7546; 0.7682 0.2424 0.9966; 0.7658 0.2409 0.5011; 0.7308 0.5102 0.2441; 0.7325 0.5089 0.7463; 0.7645 0.7418 0.9919; 0.7643 0.7389 0.4987", "O": "0.1436 0.1340 0.1198; 0.1202 0.1438 0.3682; 0.1332 0.1420 0.6191; 0.1187 0.1418 0.8687; 0.0973 0.3903 0.1676; 0.1742 0.4078 0.4315; 0.0696 0.4079 0.6796; 0.1850 0.4097 0.9252; 0.1273 0.6371 0.1307; 0.1100 0.6433 0.3794; 0.1346 0.6446 0.6293; 0.1072 0.6370 0.8795; 0.0904 0.8910 0.1633; 0.1820 0.9075 0.4135; 0.0716 0.9039 0.6629; 0.1811 0.8952 0.9047; 0.3895 0.1633 0.1328; 0.3712 0.1111 0.3772; 0.3872 0.1119 0.6276; 0.3675 0.0914 0.8842; 0.4114 0.3600 0.4045; 0.3170 0.3403 0.6776; 0.4229 0.3514 0.9207; 0.3770 0.6098 0.1251; 0.3611 0.6216 0.3722; 0.3803 0.6005 0.6211; 0.3625 0.6402 0.8757; 0.3511 0.8802 0.1186; 0.4260 0.8510 0.4096; 0.3282 0.8485 0.6645; 0.6446 0.1430 0.1339; 0.6210 0.1342 0.3865; 0.6375 0.1411 0.6337; 0.6122 0.1477 0.8864; 0.5598 0.4107 0.1639; 0.6655 0.3876 0.4008; 0.5709 0.4016 0.6669; 0.6789 0.4079 0.9217; 0.6307 0.6469 0.1188; 0.6150 0.6425 0.3679; 0.6347 0.6371 0.6166; 0.6130 0.6443 0.8672; 0.5742 0.9148 0.1894; 0.6830 0.9046 0.4304; 0.5692 0.9035 0.6759; 0.6516 0.9027 0.9318; 0.8921 0.1058 0.1252; 0.8688 0.1094 0.3756; 0.8849 0.1040 0.6232; 0.8607 0.1086 0.8724; 0.8270 0.3490 0.1681; 0.9281 0.3433 0.4209; 0.8221 0.3458 0.6690; 0.9341 0.3392 0.9224; 0.8824 0.6062 0.1232; 0.8611 0.6030 0.3743; 0.8853 0.6101 0.6260; 0.8623 0.6044 0.8742; 0.8217 0.8415 0.1699; 0.9292 0.8459 0.4170; 0.8169 0.8413 0.6771; 0.9216 0.8472 0.9202"}}, "run_times": ["one phase's search with PET-MAD, and its r²SCAN+rVV10 relaxations in our DFT code, 4 runs (94 atoms): 1,058 to 1,535 s each on 4 vCPUs (AMD EPYC).", "one phase's search with PET-MAD, and its r²SCAN+rVV10 relaxations in our DFT code, 6 runs (94 atoms): 1,064 to 2,998 s each on 8 vCPUs (AMD EPYC).", "tighter r²SCAN+rVV10 relaxations of the phases in our DFT code, 6 runs (94 atoms): 60 to 320 s each on 8 vCPUs (AMD EPYC 9755, Intel Xeon).", "one phase's r²SCAN+rVV10 relaxations in our DFT code as a clamped film, with starts and steps from PET-MAD, 5 runs (94 atoms): 224 to 337 s each on 8 vCPUs (AMD EPYC 9755, Intel Xeon).", "r²SCAN+rVV10 single points in our DFT code, with a search for lower electronic states and Bader charges (94 atoms): 1,184 s on 8 vCPUs (AMD EPYC 9755).", "the phases, bands and saddle relaxed again in r²SCAN, in our DFT code, with steps from PET-MAD (94 atoms): 1,559 s on 8 vCPUs (AMD EPYC 9755).", "tighter r²SCAN relaxations of the phases in our DFT code (94 atoms): 274 s on 8 vCPUs (AMD EPYC 9755).", "r²SCAN single points in our DFT code, with a search for lower electronic states (94 atoms): 667 s on 8 vCPUs (AMD EPYC 9755).", "the phases, bands and saddle relaxed again in PBEsol, in our DFT code, with steps from PET-MAD (94 atoms): 748 s on 8 vCPUs (AMD EPYC 9755).", "tighter PBEsol relaxations of the phases in our DFT code (94 atoms): 216 s on 8 vCPUs (AMD EPYC 9755).", "PBEsol single points in our DFT code, with a search for lower electronic states (94 atoms): 176 s on 8 vCPUs (AMD EPYC 9755).", "the phases, bands and saddle relaxed again in LDA, in our DFT code, with steps from PET-MAD (94 atoms): 723 s on 8 vCPUs (AMD EPYC 9755).", "tighter LDA relaxations of the phases in our DFT code (94 atoms): 152 s on 8 vCPUs (AMD EPYC 9755).", "LDA single points in our DFT code, with a search for lower electronic states (94 atoms): 91 s on 8 vCPUs (AMD EPYC 9755).", "HSE06 single points in our DFT code, with a search for lower electronic states (94 atoms): 51 s on one H100."]}